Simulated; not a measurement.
{"material": "amorphous SiO₂/largely crystalline HfO₂ with an oxide layer of 50% P and 50% Zr", "family": "dipole layers between amorphous silica and largely crystalline hafnia", "design": {"dopant": "Zr", "codopant": "P", "share": 50}, "added_cations_1e14_per_cm2": {"P": 3.63, "Zr": 3.63}, "method": "Learned potentials made this structure. NEP89 quenched the two films, and PET-MAD relaxed them, and then, with every mass set to 25 u, melted the middle of the stack at 5000 K, held it at 3200 K for 4.5 ps, cooled it to 1400 K in 9 ps and then to 100 K, and relaxed it. r²SCAN at 500 eV (PAW, Γ point, dipole correction) then relaxed it for up to 12 steps, towards 0.12 eV/Å. Atoms tagged 0 stayed where the potentials put them, and those tagged 2 moved as one body. The undoped stacks' and crystalline oxides' values were calculated beforehand in the DFT code, with the same PAW files. A threshold shift is the vacuum step of a blank, which is the same stack with a layer of HfO₂, less this stack's. In trials with P alone, no chain of bonds joined the silica to the hafnia in 3 of 16 cells. The shift of such a cell is that of two separate faces with the oxide between them, and not of a bonded gate stack.", "check_against_measurements": "This method missed its check: for six elements, differences between mean shifts were 0.32 V off, where 0.25 was allowed and predicting no change gives 0.44. That supports a large change's direction, and not its size. The other quantities are unchecked. No measured shift was compared for P. No measured shift was compared for Zr.", "limits": "There is no silicon channel, gate metal or fixed charge, and the layer was put at the interface by hand. The potentials have no explicit long-range electrostatics. PET-MAD's energies favour large dipoles more than r²SCAN's do, so it probably exaggerates differences between layers. The slab's free faces can set its gap. The melt's height is fixed by an assumed volume for each oxide, which the added thickness mostly repeats.", "note": "This is one small glass. Its step scatters from glass to glass by 0.6 to 1.2 V, depending on the layer, so only the mean of many is a prediction. A state's shares are as the DFT code divides it among the atoms, and another division would give other shares.", "zero_of_the_shifts": "The blank only adds HfO₂ to HfO₂, which should shift nothing, yet its vacuum step lies 0.26 ± 0.05 V from that of the stack with no layer, for an unknown cause. So the zero of these shifts is unsure by about that much, and those from the blank were mostly more negative than the measured ones.", "threshold_shift_of_all_cells_V": {"mean": -0.347, "standard_error": 0.082, "cells": 127, "mean_from_the_stack_with_no_layer": -0.082}, "r2SCAN": {"vacuum_step_hafnia_less_silica_eV": -2.816, "slab_gap_eV": 2.796, "highest_filled_state_shares": {"Si": 0.06, "O": 0.94, "Hf": 0.0, "P": 0.0, "Zr": 0.0}, "lowest_empty_state_shares": {"Si": 0.0, "O": 0.39, "Hf": 0.61, "P": 0.0, "Zr": 0.0}, "threshold_shift_V": 0.964, "largest_force_left_eV_per_angstrom": 0.899, "dopants": {"P": {"effective_coordination_number": 3.95, "oxygen_bond_angstrom": 1.538, "share_of_its_oxygens_on_Si": 0.25, "share_of_its_oxygens_on_Hf": 0.31}, "Zr": {"effective_coordination_number": 4.19, "oxygen_bond_angstrom": 2.006, "share_of_its_oxygens_on_Si": 0.29, "share_of_its_oxygens_on_Hf": 0.24}}, "Si_O_Si_bridges": 44, "oxygens_on_one_Si": 9, "O_O_bonds": 0}, "structure_from_the_learned_potentials": {"cell_angstrom": [10.5, 10.5, 30.0], "elements": "Si Si Si O O O O O Si O O O O O O O O O Si O Si O O O Si O O O O O Si O Si O O Si Si O Si Si Si O O O Si O O O Si O O Si O Si Si O O O O O O O O Si O O O Si Si O Si Si Hf O O Hf Hf O Hf O O O O O O Hf O Hf O Hf Hf O O Hf Hf O O O O Hf O O Hf O O O O Hf Hf Hf O Hf O O O O O Hf O O O O O Hf O Hf Hf O Hf O O O Hf O Hf O O O O O Hf O O O O O P O Zr O O O Zr O O O O O O Zr O O O O O Zr P P O P", "tags": "10100011001001011011010010101011010110001111011001101101000110010101100012212221222112122222121212221112112111221111212111212122111122222121112111111111111111111111111111", "positions_angstrom": [[6.202, 7.571, 11.316], [5.356, 6.507, 6.03], [5.372, 1.97, 9.506], [4.18, 5.397, 5.868], [1.628, 4.806, 5.797], [1.114, 8.47, 7.964], [6.059, 3.197, 10.703], [3.226, 5.822, 13.233], [8.049, 5.33, 6.241], [6.78, 2.412, 8.694], [9.228, 2.809, 12.667], [6.089, 2.103, 6.177], [2.906, 4.525, 8.093], [3.874, 2.288, 10.267], [0.042, 10.028, 6.165], [8.56, 1.64, 15.196], [6.62, 6.006, 11.272], [6.75, 5.894, 5.436], [3.136, 5.562, 9.354], [7.192, 8.881, 11.359], [1.043, 8.726, 6.371], [4.431, 5.166, 10.258], [2.514, 9.02, 5.812], [9.442, 9.755, 8.498], [10.332, 2.677, 9.3], [4.476, 9.098, 7.716], [1.536, 9.146, 13.035], [7.927, 3.803, 6.75], [9.838, 8.041, 12.929], [8.487, 1.21, 6.946], [2.112, 5.332, 12.1], [10.012, 0.196, 12.322], [0.017, 8.71, 9.121], [2.43, 3.761, 12.034], [3.513, 2.834, 6.156], [2.507, 2.479, 11.032], [9.094, 1.462, 11.802], [0.571, 7.324, 5.711], [4.574, 1.642, 6.529], [4.758, 7.742, 8.55], [4.182, 4.692, 13.953], [9.375, 1.741, 10.24], [5.858, 0.492, 10.116], [5.316, 4.399, 12.843], [0.358, 5.767, 6.15], [1.265, 2.768, 10.041], [0.567, 9.077, 10.591], [5.62, 6.753, 7.612], [9.351, 6.058, 8.676], [2.022, 5.796, 10.532], [9.531, 4.207, 9.287], [4.083, 9.208, 6.135], [5.343, 7.796, 12.757], [10.316, 6.692, 13.725], [9.804, 0.37, 7.369], [9.628, 7.347, 9.542], [4.896, 7.964, 5.41], [0.142, 5.61, 7.771], [4.504, 1.344, 8.134], [7.603, 0.895, 12.069], [0.733, 6.967, 15.137], [0.369, 1.413, 8.073], [4.37, 0.25, 5.711], [5.626, 4.614, 11.23], [9.456, 5.36, 5.415], [0.715, 5.807, 12.723], [3.315, 7.041, 8.716], [0.176, 9.228, 12.166], [6.552, 10.414, 11.396], [8.207, 6.273, 7.562], [3.06, 4.377, 6.469], [7.349, 2.369, 7.158], [3.996, 0.799, 17.174], [9.864, 5.29, 24.534], [6.367, 8.097, 24.589], [7.872, 10.306, 20.409], [1.117, 9.248, 24.158], [9.866, 0.04, 24.535], [8.114, 3.998, 24.162], [0.952, 8.466, 19.509], [1.116, 7.778, 22.767], [1.114, 5.254, 22.576], [2.864, 5.291, 24.529], [2.81, 1.257, 20.941], [6.375, 1.205, 20.897], [2.866, 1.415, 23.059], [1.924, 5.066, 16.407], [8.117, 9.247, 24.162], [6.362, 2.848, 24.59], [6.364, 1.411, 23.064], [1.115, 3.998, 24.157], [8.113, 2.527, 22.776], [2.36, 1.257, 12.114], [2.866, 6.664, 23.059], [6.66, 7.559, 18.679], [4.624, 0.004, 22.577], [3.834, 9.673, 18.366], [2.866, 8.101, 24.585], [4.621, 5.255, 22.578], [4.616, 3.998, 24.16], [3.569, 4.131, 19.75], [9.738, 6.254, 20.897], [1.271, 10.206, 20.536], [8.116, 7.777, 22.773], [8.589, 8.667, 19.492], [8.136, 6.17, 18.851], [8.114, 5.251, 22.579], [2.979, 7.898, 19.11], [9.898, 7.208, 19.204], [2.426, 2.654, 19.439], [4.618, 7.779, 22.771], [9.863, 1.412, 23.062], [3.054, 9.24, 20.71], [2.802, 2.518, 17.481], [1.19, 0.848, 18.966], [4.74, 6.902, 18.924], [8.115, 0.002, 22.58], [6.48, 2.602, 19.029], [6.365, 5.288, 24.536], [6.125, 9.223, 20.034], [0.62, 3.388, 19.523], [5.856, 3.855, 17.509], [1.114, 0.004, 22.575], [9.889, 1.972, 18.977], [9.868, 8.1, 24.585], [4.608, 0.007, 20.382], [4.619, 9.248, 24.16], [1.113, 2.527, 22.768], [8.006, 5.054, 20.515], [2.932, 0.996, 15.526], [6.192, 4.008, 20.394], [6.506, 6.501, 20.883], [6.367, 6.662, 23.063], [4.616, 2.529, 22.77], [9.865, 6.663, 23.061], [6.366, 0.038, 24.538], [2.867, 0.041, 24.528], [7.916, 0.997, 18.745], [2.863, 2.85, 24.583], [4.655, 1.574, 19.027], [4.629, 5.527, 20.491], [9.795, 0.768, 20.751], [9.866, 2.85, 24.587], [10.335, 1.866, 16.965], [0.027, 6.364, 17.466], [2.237, 7.404, 17.202], [5.258, 9.136, 13.556], [2.979, 6.653, 20.809], [7.299, 10.265, 16.021], [0.081, 3.74, 15.107], [7.269, 4.264, 15.551], [9.438, 10.12, 16.154], [1.83, 3.036, 15.73], [5.297, 10.287, 12.511], [8.424, 3.387, 19.406], [6.416, 6.256, 16.963], [3.27, 3.456, 14.481], [3.964, 9.322, 14.299], [5.837, 0.978, 16.545], [2.395, 0.221, 13.73], [6.495, 9.265, 14.449], [6.949, 8.898, 17.282], [0.583, 1.081, 14.77], [4.938, 5.117, 15.378], [9.014, 5.831, 14.048], [8.863, 3.855, 14.305], [9.881, 1.027, 15.728], [6.148, 4.896, 16.37], [5.337, 7.955, 10.02], [1.252, 6.425, 16.527]]}, "structure_after_r2SCAN": {"cell_angstrom": [10.5, 10.5, 30.0], "elements": "Si Si Si O O O O O Si O O O O O O O O O Si O Si O O O Si O O O O O Si O Si O O Si Si O Si Si Si O O O Si O O O Si O O Si O Si Si O O O O O O O O Si O O O Si Si O Si Si Hf O O Hf Hf O Hf O O O O O O Hf O Hf O Hf Hf O O Hf Hf O O O O Hf O O Hf O O O O Hf Hf Hf O Hf O O O O O Hf O O O O O Hf O Hf Hf O Hf O O O Hf O Hf O O O O O Hf O O O O O P O Zr O O O Zr O O O O O O Zr O O O O O Zr P P O P", "tags": "10100011001001011011010010101011010110001111011001101101000110010101100012212221222112122222121212221112112111221111212111212122111122222121112111111111111111111111111111", "positions_angstrom": [[6.452, 7.511, 11.104], [5.356, 6.507, 6.03], [5.343, 2.029, 9.485], [4.18, 5.397, 5.868], [1.628, 4.806, 5.797], [1.114, 8.47, 7.964], [6.075, 3.157, 10.727], [3.267, 5.805, 13.072], [8.049, 5.33, 6.241], [6.78, 2.412, 8.694], [9.072, 2.925, 12.44], [6.089, 2.103, 6.177], [2.906, 4.525, 8.093], [3.832, 2.592, 10.112], [0.042, 10.028, 6.165], [8.655, 1.806, 14.947], [6.941, 5.977, 10.88], [6.75, 5.894, 5.436], [3.224, 5.543, 9.314], [7.323, 8.911, 11.085], [1.043, 8.726, 6.371], [4.59, 5.244, 10.145], [2.514, 9.02, 5.812], [9.442, 9.755, 8.498], [10.284, 2.681, 9.249], [4.476, 9.098, 7.716], [1.677, 9.333, 12.954], [7.927, 3.803, 6.75], [9.916, 8.273, 12.912], [8.487, 1.21, 6.946], [2.093, 5.298, 12.039], [10.08, 0.379, 12.268], [0.017, 8.71, 9.121], [2.211, 3.682, 12.117], [3.513, 2.834, 6.156], [2.488, 2.532, 10.951], [9.036, 1.51, 11.693], [0.571, 7.324, 5.711], [4.574, 1.642, 6.529], [4.758, 7.742, 8.55], [4.375, 4.82, 13.767], [9.275, 1.724, 10.122], [5.696, 0.551, 10.189], [5.57, 4.702, 12.689], [0.358, 5.767, 6.15], [1.185, 2.75, 10.044], [0.594, 9.158, 10.562], [5.62, 6.753, 7.612], [9.351, 6.058, 8.676], [2.104, 5.651, 10.466], [9.5, 4.209, 9.262], [4.083, 9.208, 6.135], [5.871, 7.534, 12.714], [10.341, 6.847, 13.577], [9.804, 0.37, 7.369], [9.647, 7.343, 9.555], [4.896, 7.964, 5.41], [0.142, 5.61, 7.771], [4.504, 1.344, 8.134], [7.588, 0.84, 12.025], [0.748, 7.049, 14.983], [0.369, 1.413, 8.073], [4.37, 0.25, 5.711], [5.813, 4.676, 11.054], [9.456, 5.36, 5.415], [0.753, 6.026, 12.541], [3.315, 7.041, 8.716], [0.278, 9.426, 12.136], [6.571, 10.376, 11.286], [8.207, 6.273, 7.562], [3.06, 4.377, 6.469], [7.349, 2.369, 7.158], [4.086, 0.88, 16.74], [9.835, 5.504, 24.191], [6.338, 8.311, 24.246], [7.87, 10.527, 20.065], [1.088, 9.462, 23.815], [9.837, 0.254, 24.192], [8.086, 4.212, 23.82], [0.95, 8.676, 19.167], [1.087, 7.992, 22.424], [1.085, 5.468, 22.233], [2.835, 5.504, 24.186], [2.8, 1.491, 20.562], [6.341, 1.432, 20.567], [2.837, 1.628, 22.716], [1.997, 5.08, 16.096], [8.089, 9.461, 23.819], [6.334, 3.062, 24.247], [6.336, 1.625, 22.722], [1.086, 4.212, 23.814], [8.084, 2.741, 22.433], [2.608, 1.189, 11.874], [2.837, 6.878, 22.716], [6.662, 7.77, 18.418], [4.595, 0.218, 22.234], [3.86, 9.83, 18.017], [2.838, 8.314, 24.242], [4.592, 5.468, 22.235], [4.587, 4.212, 23.817], [3.604, 4.317, 19.26], [9.738, 6.471, 20.583], [1.252, 10.423, 20.182], [8.087, 7.991, 22.43], [8.622, 8.875, 19.231], [8.156, 6.392, 18.546], [8.086, 5.465, 22.236], [2.981, 8.083, 18.787], [9.92, 7.392, 18.888], [2.482, 2.807, 18.953], [4.589, 7.992, 22.428], [9.834, 1.626, 22.719], [3.038, 9.458, 20.369], [2.795, 2.486, 16.984], [1.136, 1.043, 18.61], [4.747, 7.1, 18.619], [8.086, 0.216, 22.237], [6.465, 2.814, 18.76], [6.336, 5.502, 24.193], [6.122, 9.442, 19.764], [0.717, 3.591, 19.247], [5.894, 4.131, 17.29], [1.085, 0.217, 22.232], [9.898, 2.262, 18.729], [9.84, 8.314, 24.242], [4.589, 0.214, 20.027], [4.59, 9.462, 23.817], [1.084, 2.741, 22.425], [7.982, 5.293, 20.198], [3.175, 0.91, 14.989], [6.178, 4.22, 20.127], [6.474, 6.722, 20.548], [6.338, 6.876, 22.72], [4.587, 2.743, 22.427], [9.836, 6.877, 22.718], [6.337, 0.252, 24.195], [2.838, 0.255, 24.185], [7.902, 1.233, 18.432], [2.835, 3.064, 24.24], [4.669, 1.736, 18.62], [4.6, 5.695, 20.133], [9.784, 1.004, 20.461], [9.837, 3.064, 24.244], [10.208, 2.346, 16.75], [0.111, 6.341, 17.286], [2.291, 7.409, 16.966], [5.664, 8.824, 13.548], [2.96, 6.832, 20.478], [7.458, 10.487, 15.83], [0.252, 3.905, 14.602], [7.354, 4.459, 15.376], [9.544, 10.449, 16.201], [1.98, 3.117, 15.186], [5.365, 9.986, 12.467], [8.412, 3.612, 19.165], [6.513, 6.517, 16.693], [3.681, 3.44, 14.265], [4.398, 8.9, 14.338], [5.926, 1.171, 16.168], [3.163, -0.009, 13.257], [6.94, 9.238, 14.27], [6.948, 9.176, 17.099], [0.708, 1.267, 14.781], [5.03, 5.387, 15.173], [9.026, 5.973, 13.807], [8.919, 3.985, 14.08], [9.966, 1.315, 15.614], [6.234, 5.14, 16.144], [5.32, 7.948, 10.04], [1.307, 6.416, 16.306]]}, "run_times": ["melt and quench of 2 cells with the learned potential PET-MAD, 64 runs (170 atoms): 2,089 to 5,265 s each on 4 vCPUs (AMD EPYC, Intel Xeon).", "r²SCAN relaxation, 128 runs (170 atoms): 126 to 1,198 s each on 16 vCPUs (AMD EPYC, Intel Xeon).", "HSE06 single point, 4 runs (170 atoms): 763 to 935 s each on 16 vCPUs (Intel Xeon)."]}